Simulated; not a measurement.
{"formula": "SnSe", "space_group": "Pnma", "property": "point defect", "of": {"defect": "In on Sn's site"}, "method": {"name": "r²SCAN+rVV10 supercell at one k-point, searched from several starting structures in PBEsol, corrected for its size, and set against HSE06's band edges, with the energies of the states that are stable or nearly so from a larger supercell of 96 atoms", "program": "VASP 6.6.1, with our DFT code for the band edges and the permittivity, and pydefect 0.10.1 for the correction", "known_error": "Twenty donors' levels were 0.15 eV from measured ones on average, but the seven deeper than 0.1 eV were 0.4 off and the worst 1.4; formation energies were 0.5 eV off for Schottky and Frenkel pairs, nearly all in halides, and a like calculation of neutral oxygen vacancies was 0.8 eV off; those tests had no larger supercell."}, "notes": ["Charges from +1 to −1 were calculated, in a supercell of 48 atoms whose images lie 10.0 Å apart. There, at one mean-value k-point, away from Γ, VASP relaxed nine defect structures with PBEsol, and then, with r²SCAN+rVV10, the best at each charge that the defect held. A relaxation stops, often at its first step in the second functional, once it is predicted to gain under 4 meV more in the first or 8 meV in the second, and that gain is counted. One that runs out of steps may have up to 50 meV left. The size correction (after Kumagai and Oba) uses a static permittivity of 26 to 37 by axis.", "Only the nearest neighbours are listed, so longer bonds may be left out."], "caution": "Some of these results are doubtful; see the notes after them.", "structure": {"cell": {"a": 11.528, "b": 4.121, "c": 4.577}, "sites": [["Sn", "4c", 0.1179, 0.25, 0.1162], ["Se", "4c", 0.3536, 0.25, 0.0145]], "relaxed_in": "r²SCAN+rVV10", "starting_structure": "a calculated one from the Materials Project"}, "values": {"host_band_gap_eV": 1.04, "stable_charges": [0, -1], "further_charges_may_be_stable": true, "transition_levels": [{"charges": "0/-1", "above_valence_band_eV": 0.18, "below_conduction_band_eV": 0.86}], "formation_energy_with_fermi_level_at_valence_band_top_eV": {"0": 0.81, "-1": 0.99}, "formation_energy_with_fermi_level_in_mid_gap_eV": 0.47, "growth_for_these_energies": {"favours_the_defect": "most", "chemical_potentials_from_elements_at_0_K_eV": {"In": -0.5, "Sn": -0.15}, "in_equilibrium_with": ["solid InSe from the Materials Project"]}, "unpaired_electrons": {"0": 1, "-1": 0}}, "ground_state": {"method": "r²SCAN+rVV10", "program": "our DFT code", "energy_above_hull_meV_per_atom": 0, "magnetic_order": "none"}, "notes_on_the_results": {"notes": ["Aligned by the mean electrostatic potential, HSE06's valence-band top lies 0.12 eV below r²SCAN+rVV10's, and its conduction-band bottom 0.06 eV above r²SCAN+rVV10's, whose gap is 0.87 eV with the supercell's settings. These values leave out spin–orbit coupling, which narrows the ground state's gap by 0.03 eV. Unless it is said below, a deep level stays put while those edges move, so its depth changes by that edge's shift.", "With r²SCAN+rVV10, VASP also relaxed the states that are stable or nearly so in a larger supercell, of 96 atoms whose images lie 14.7 Å apart, and corrected them likewise. That changed their energies by +0.17 eV at +1, +0.06 eV at 0 and −0.01 eV at −1. The results include those changes, while the structures, the relaxation that follows a capture and any other state's energy are the first cell's. Counting from the valence-band top, the first cell alone gave (0/−1) at 0.26 eV.", "At a charge of 0 the hole has a wide orbital made of the band's own states, so that hole's energy is counted from the valence-band top, and moves with it from r²SCAN to HSE06.", "At a charge of −1, it has 6 Se at 2.88 to 3.48 Å and 2 Sn at 3.33 to 3.39 Å, where Sn had 6 Se at 2.76 to 3.48 Å and 1 Sn at 3.57 Å. At a charge of 0, with one unpaired electron, it has 4 Se at 2.80 to 3.37 Å, where Sn had 4 Se at 2.76 to 3.46 Å.", "The following capture's numbers are only for information, and aren't settled, since a carrier has a wide orbital, which so small a cell confines. At a charge of 0 the defect can capture an electron from the conduction-band bottom, which frees 0.86 eV. The atoms then move, by 2.6 amu^½ Å in mass-weighted distance, and give 0.14 eV to phonons, so the emission peaks at 0.72 eV. Of that relaxation, 0.05 eV is the correction for the cell's size, mostly for the ions' polarisation beyond it. The motion and its forces are only those within the cell. By the forces that set off that motion, the phonons' mean energy is 17 meV, and so the Huang–Rhys factor is 8.6. That makes the band 0.11 eV wide at half its height in the cold, and 0.21 eV at 300 K. The two states' parabolas cross 0.91 eV up, which is the classical barrier to capture without light. Any error in HSE06's gap passes into these energies.", "These further numbers aren't settled. A state at a charge of +1 isn't counted, since a carrier is too loosely held for this method to be trusted on its energy. If it is counted, then by r²SCAN+rVV10's own states, at +1, 0 and −1, (+1/0) lies 0.02 eV above the valence-band top. A carrier in a wide orbital is counted from its band edge there, and moves with it from r²SCAN to HSE06. The energy of so spread a hole depends on the cell. At its one k-point, the perfect crystal's highest filled level lies 0.09 eV below the valence-band top.", "With the Fermi level less than 0.06 eV below the conduction-band bottom its energy is below zero, so it would form until it had pushed the Fermi level back.", "The remaining notes are on the crystal's structure and ground state.", "At its size, the gap in r²SCAN+rVV10 is typically 20 to 40% too narrow, by our tests, and can be under half the real one."]}, "run_times": {"this_property": ["Our DFT code, r²SCAN single point, 2 runs (8 atoms): 13 s (192 k-points) and 19 s (48 k-points) on 4 vCPUs.", "Our DFT code, r²SCAN single point with band energies, 4 runs (8 atoms): from 7 s (96 k-points, bands at 4 k-points) to 11 s (48 k-points, bands at 50 k-points) on 4 vCPUs, summing to 35 s.", "Our DFT code, HSE06 single point with band energies (8 atoms, 72 k-points, bands at 7 k-points): 93 s on 16 vCPUs (AMD EPYC).", "Our DFT code, r²SCAN DFPT Γ-point phonons, permittivity and Born charges with their ground state (8 atoms, 100 k-points, 440-point k-mesh for the density and further k-points of its own for the field's response): 1.7 min on 16 vCPUs (AMD EPYC).", "pydefect, finite-size charge corrections, 12 runs: 2 to 3 s each on 4 vCPUs, summing to 29 s.", "Its runs, timed or not, include those on the perfect crystal, and any on an element, but not those behind its hull of competing phases."]}}